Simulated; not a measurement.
{"property": "how strain changes a hop's barrier", "host": "α-quartz", "formula": "SiO2", "defect": "an interstitial Mg", "symbol": "Mg_i", "method": "Plane-wave PAW DFT, in a supercell of 144 sites with one k-point away from Γ, Gaussian smearing of 0.01 eV and no symmetry, at 0 K and without vibrations, dispersion or spin–orbit coupling. The starts are the lowest form and the highest saddle of the lowest path for long-range travel that a search with elastic bands had found in r²SCAN, without strain and with an older build. r²SCAN relaxed the atoms to 0.005 eV/Å without strain, and to 0.01 at each strain of the series. The saddle, to twice those forces, came from a minimum-mode search that tested its curvature and order once but not its ends, and was mostly followed by relaxations across that mode and our own Newton steps along it. HSE06 and PBEsol each moved the atoms again, without strain. Each method has its own lattice and elastic constants, and its cutoff's middle is 570 eV in r²SCAN, 510 eV in HSE06 and 510 eV in PBEsol. Each relaxed cell was searched for lower electronic states. A strained one starts from the unstrained structure and magnetic order, so another form may come lower under strain. Dipoles come from the stress less the perfect supercell's, averaged over the defect's own symmetry. Charged formation energies have Kumagai and Oba's correction, with r²SCAN's static permittivity and its slope in the strain. Their dipoles take the band edge's own slope, in place of the program's estimated offset. A barrier is a plain difference of energies.", "known_error": "This kind missed its check against measurements. The main methods missed five measured migration volumes, all small, by 93% of their mean size on average. Only one was in a host with a gap, germanium, where r²SCAN has the right sign but over twice the size. No saddle's anisotropy was checked. A migration volume can depend on the supercell's size, mostly in oxides and Ge. In r²SCAN a larger supercell changed 13 of 77 migration volumes by over 10% and 0.5 Å³, with a median of 19% among those. Ten of them were among the 32 in oxides, and two among the five in Ge.", "definitions": "Strain and stress are positive in tension. The conventional cell's a lies along x and its b in the plane of x and y, and tensors are listed as xx, yy, zz, yz, xz and xy. The elastic dipole is minus the formation energy's slope in the strain, with the atoms' chemical potentials fixed. The relaxation volume is that energy's slope in the pressure, where 1 Å³ is 6.24 meV/GPa. It's the crystal's change of volume at a fixed number of sites. An atom's listed neighbours are only its nearest, and may leave out bonds that are over about a tenth longer. A charged defect's values depend on where its electrons go, and have the Fermi level tied to the valence band's top unless they name the conduction band. Where a strain splits either edge, dipoles and slopes take its mean. The barrier is the saddle's energy over the lowest form's, which needn't lie beside it, and leaves out the defect's formation. The migration dipole is the saddle's less the mean over the lowest form's orientations, and a positive migration volume means that pressure raises the barrier. Under biaxial strain the crystal is a film on the named plane with a free face, and under uniaxial stress a bar along the named direction with free sides, both by linear elasticity. Slopes are for the printed orientation under each equivalent plane or direction. The series takes at each sign the one that lowers the energy most, as if the defect could turn, and does so for the form and the saddle separately, so it gives the easiest copy of this hop, which needn't be enough for long-range travel. The barrier's slopes hold only while a strain splits the lowest form's orientations by less than kT.", "notes": ["In this host relaxation volumes, and the slopes that follow from them, can depend on the supercell's size. In r²SCAN a larger supercell changed 5 of 14 tested states' relaxation volumes in this host by 12 to 26%.", "This charge needn't be the stable one at a given Fermi level.", "Without strain, one such path runs only along one line, or any equivalent one, and the search found none as low that spreads further."], "host_crystal": {"space_group": "P3_221", "a_b_c_Å": {"r²SCAN": [4.919, 4.919, 5.416], "HSE06": [4.982, 4.982, 5.467], "PBEsol": [4.949, 4.949, 5.441]}, "volume_per_atom_Å3": {"r²SCAN": 12.61, "HSE06": 13.06, "PBEsol": 12.82}, "bulk_modulus_GPa": {"r²SCAN": 38, "HSE06": 32, "PBEsol": 31}, "elastic_constants_in_r²SCAN_GPa": {"C11": 86, "C12": 9, "C13": 12, "C14": 18, "C24": -18, "C33": 106, "C44": 59, "C56": 18, "C66": 39}, "band_gap_eV": {"r²SCAN": 6.61, "HSE06": 7.7, "PBEsol": 5.73}, "gap_under_pressure_meV_per_GPa": {"r²SCAN": 93.1, "HSE06": 105.0, "PBEsol": 78.1}}, "lowest_form": {"charge": 2, "net_spin_μB": 0, "structure_in_r²SCAN": {"point_group_within_0.1_Å": "2", "in_words": "One Mg lies between the sites, with 2 O at 2.00 Å, 4 O at 2.20 to 2.30 Å and 2 Si at 2.73 to 2.76 Å. The host's other largest moves are O by 0.49 Å and O by 0.45 Å.", "nearest_atoms_Å": ["Mg 0.00 0.00 0.00", "O 0.22 -1.97 -0.24", "O 0.26 1.96 0.34", "O -1.55 -0.70 -1.39", "O -1.48 0.63 1.50", "O 1.26 0.92 -1.64", "O 1.23 -0.88 1.74", "Si -1.21 2.21 1.06", "Si -1.25 -2.27 -0.95"]}, "Bader_charges_and_volumes_in_r²SCAN": "Mg +1.78 e and 5.2 Å³; the perfect host's O -1.68 e and 17.6 Å³; the perfect host's Si +3.37 e and 2.7 Å³", "elastic_dipole_eV": {"r²SCAN": [-0.7, 4.4, -2.1, 1.2, 0.0, 0.0], "HSE06": [-1.3, 3.5, -3.6, 0.7, 0.2, -0.5], "PBEsol": [-1.0, 3.6, -2.5, 0.9, 0.0, 0.0]}, "relaxation_volume_Å3": {"r²SCAN": 3.2, "HSE06": -1.3, "PBEsol": 1.4}, "relaxation_volume_with_the_Fermi_level_at_the_conduction_band_Å3": {"r²SCAN": 33.0, "HSE06": 32.3, "PBEsol": 26.4}}, "saddle": {"charge": 2, "net_spin_μB": 0, "structure_in_r²SCAN": {"point_group_within_0.1_Å": "1", "in_words": "One Mg lies between the sites, with 4 O at 1.97 to 2.01 Å and 2 Si at 2.67 to 2.72 Å.", "nearest_atoms_Å": ["Mg 0.00 0.00 0.00", "O -1.72 -0.80 -0.55", "O 0.13 -1.84 0.72", "O 1.40 1.05 -0.96", "O 0.18 1.69 1.07", "Si -1.35 -2.30 0.09", "Si 1.35 2.36 0.08"]}, "Bader_charges_and_volumes_in_r²SCAN": "Mg +1.77 e and 5.5 Å³", "elastic_dipole_eV": {"r²SCAN": [0.9, 2.0, -0.3, -0.7, 0.5, 1.5], "HSE06": [0.6, 1.8, -1.2, -0.8, 0.7, 1.7], "PBEsol": [0.5, 1.5, -0.7, -0.7, 0.6, 1.4]}, "relaxation_volume_Å3": {"r²SCAN": 4.0, "HSE06": 2.5, "PBEsol": 2.7}, "relaxation_volume_with_the_Fermi_level_at_the_conduction_band_Å3": {"r²SCAN": 33.8, "HSE06": 36.1, "PBEsol": 27.7}}, "hop": {"largest_moves_between_its_ends": "Mg by (0.0, 0.0, 1.8) Å", "barrier_eV": {"r²SCAN": 0.11, "HSE06": 0.07, "PBEsol": 0.11}, "migration_dipole_eV": {"r²SCAN": [-0.9, 0.1, 1.8, -0.7, 0.5, 1.5], "HSE06": [-0.5, 0.7, 2.4, -0.8, 0.7, 1.7], "PBEsol": [-0.8, 0.2, 1.7, -0.7, 0.6, 1.4]}, "migration_volume_Å3": {"r²SCAN": 0.8, "HSE06": 3.8, "PBEsol": 1.3}, "slopes_of_the_barrier": {"meV_per_%_of_biaxial_strain": {"(0 0 1)": {"r²SCAN": 13, "HSE06": 2, "PBEsol": 9}}, "meV_per_%_of_strain_under_uniaxial_stress": {"[1 0 0]": {"r²SCAN": 9, "HSE06": 4, "PBEsol": 7}, "[1 1 0]": {"r²SCAN": -10, "HSE06": -14, "PBEsol": -10}, "[0 1 0]": {"r²SCAN": 17, "HSE06": 12, "PBEsol": 15}}}, "classical_rates_with_an_assumed_prefactor_of_1e13_per_s": {"at_400_°C": "A method's barrier is under 3 kT, so such a rate doesn't apply."}}, "agreement_of_the_methods": "Each of the defect's volumes and slopes has 3 methods. Of the 9 that aren't close to zero, they differ on the sign of 1 (the volume of the lowest form), and their range is a median 38% of the largest size.", "series_in_r²SCAN": {"hydrostatic_pressure": {"volume_change_%": [-1.5, 0.0, 1.5], "pressure_GPa": [0.59, 0.0, -0.55], "lowest_form": {"mean_distance_from_Mg_to_its_4_nearest_O_Å": [2.092, 2.098, 2.105]}, "saddle": {"mean_distance_from_Mg_to_its_4_nearest_O_Å": [1.986, 1.988, 1.99]}, "barrier_eV": [0.109, 0.106, 0.103]}, "biaxial_strain_on_(0 0 1)": {"strain_%": [-2.0, -1.0, 0.0, 1.0, 2.0], "stress_GPa": [-2.01, -0.96, 0.0, 0.89, 1.7], "volume_change_per_unit_strain": 1.77, "lowest_form": {"mean_distance_from_Mg_to_its_4_nearest_O_Å": [2.082, 2.091, 2.098, 2.106, 2.113]}, "saddle": {"mean_distance_from_Mg_to_its_4_nearest_O_Å": [1.981, 1.985, 1.988, 1.992, 1.996]}, "barrier_eV": [0.081, 0.094, 0.106, 0.118, 0.129]}, "uniaxial_stress_along_[1 0 0]_unless_another_is_named": {"strain_%": [-1.0, 0.0, 1.0], "stress_GPa": [-0.77, 0.0, 0.77], "volume_change_per_unit_strain": 0.74, "lowest_form": {"direction": ["[1 0 0]", null, "[1 1 0]"], "mean_distance_from_Mg_to_its_4_nearest_O_Å": [2.099, 2.098, 2.105]}, "saddle": {"direction": ["[0 1 0]", null, "[1 1 0]"], "mean_distance_from_Mg_to_its_4_nearest_O_Å": [1.988, 1.988, 1.992]}, "barrier_eV": [0.127, 0.106, 0.107]}}, "run_times": ["r²SCAN relaxation and search for lower states of the perfect supercell, in the DFT code (144 atoms): 97 s on 8 vCPUs (AMD EPYC).", "r²SCAN relaxation and search for lower states, in the DFT code (145 atoms): 87 s on 8 vCPUs (AMD EPYC).", "r²SCAN relaxations and searches for lower states under strain of the perfect supercell, in the DFT code, 5 runs (144 atoms): 147 to 279 s each on 8 vCPUs (AMD EPYC).", "r²SCAN relaxations and searches for lower states under strain, in the DFT code (145 atoms): 619 s on 8 vCPUs (AMD EPYC).", "r²SCAN saddle search and search for lower states, in the DFT code (145 atoms): 419 s on 8 vCPUs (AMD EPYC).", "r²SCAN saddle searches and searches for lower states under strain, in the DFT code (145 atoms): 624 s on 8 vCPUs (AMD EPYC).", "HSE06 relaxation and search for lower states of the perfect supercell, in the DFT code (144 atoms): 24 s on one H200.", "HSE06 relaxation and search for lower states, in the DFT code (145 atoms): 27 s on one H200.", "HSE06 saddle search and search for lower states, in the DFT code (145 atoms): 25 s on one H200.", "PBEsol relaxation and search for lower states of the perfect supercell, in the DFT code (144 atoms): 44 s on 8 vCPUs (AMD EPYC).", "PBEsol relaxation and search for lower states, in the DFT code (145 atoms): 69 s on 8 vCPUs (AMD EPYC).", "PBEsol saddle search and search for lower states, in the DFT code (145 atoms): 67 s on 8 vCPUs (AMD EPYC)."]}